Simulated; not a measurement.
{"formula": "Nb2Mn4Zn3C3", "space_group": "C2/c", "property": "relaxed structure and formation energy", "method": {"name": "r²SCAN", "program": "dft", "known_error": "On magnetic metals in our tests, it missed measured formation enthalpies by 0.08 eV per atom and volumes by 2% on average. Its competing phases and elements may have used any of our builds. Put on one zero, their energies agreed within 0.13 meV per atom in nine of ten, but about one magnetic run in fifty ended in another state."}, "notes": ["A learned potential took the relaxation's first steps, and DFT finished it. No distortion of lower symmetry was looked for, except any that an order of spins or orbitals brings, so the crystal may be unstable against one.", "The hull is built from a list of measured and predicted phases of these elements, in the same method. Most of those were relaxed by a learned potential and then loosely by DFT, which in a few left the potential's cell as it was.", "In our tests the cohesive energies of 22 transition metals missed by 0.4 eV per atom on average, and a compound carries its elements' errors in proportion.", "The states at the Fermi level are averaged over about 0.1 eV.", "A label such as Mn1 counts that element's sites, in the structure's order.", "Our list of phases has no other structure of this formula, so none was compared.", "r²SCAN can give a metal moments that are too large, or that the real one lacks, and can choose the wrong order."], "structure": {"cell": {"a": 8.871, "b": 5.103, "c": 13.094, "beta": 102.99}, "sites": [["Nb", "8f", 0.0462, 0.0817, 0.8924], ["Mn", "8f", 0.1104, 0.4127, 0.0803], ["Mn", "8f", 0.2246, 0.4188, 0.4195], ["Zn", "4e", 0, 0.441, 0.25], ["Zn", "8f", 0.2382, 0.1542, 0.2506], ["C", "4c", 0.25, 0.25, 0], ["C", "8f", 0.0828, 0.2481, 0.5002]], "relaxed_in": "r²SCAN", "before_relaxation": {"source": "a calculated one from the Open Quantum Materials Database", "space_group": "C2/c", "cell": {"a": 8.826, "b": 5.074, "c": 12.897, "beta": 103.2}, "sites": [["Nb", "8f", 0.046, 0.0825, 0.8905], ["Mn", "8f", 0.1085, 0.4123, 0.0759], ["Mn", "8f", 0.2273, 0.4183, 0.424], ["Zn", "4e", 0, 0.4312, 0.25], ["Zn", "8f", 0.2423, 0.1575, 0.2502], ["C", "4c", 0.25, 0.25, 0], ["C", "8f", 0.0843, 0.253, 0.4999]]}}, "values": {"formation_energy_eV_per_atom": -0.24, "energy_above_hull_meV_per_atom": 50, "cohesive_energy_eV_per_atom": 4.66, "band_gap_eV": 0.0, "states_at_fermi_level_per_eV_per_atom": 0.33, "unenhanced_sommerfeld_coefficient_mJ_per_K2_per_mol_of_atoms": 0.78, "density_g_per_cm3": 7.33, "volume_Å3_per_atom": 12.03, "magnetic_order": "antiferromagnetic", "kind_of_order_is_decided_in_this_method": true, "net_moment_μB_per_formula_unit": 0.0, "dimensions_of_bonding": 3, "is_polar": false, "nearest_neighbours_Å": {"Mn–C": 1.98, "Nb–C": 2.17, "Zn–Zn": 2.56}, "neighbours": {"Nb": "3 C (2 at 2.17 and 1 at 2.20 Å), 8 Mn at 2.93 to 2.99 Å, 6 Zn at 3.03 to 3.25 Å and 1 Nb at 3.22 Å", "Mn1 and Mn2": "3 C at 1.98 to 2.01 Å, 3 Zn at 2.62 to 2.63 Å, 5 Mn at 2.68 to 2.97 Å and 4 Nb at 2.93 to 2.99 Å", "Zn1 and Zn2": "4 Zn at 2.56 to 2.57 Å, 4 Mn at 2.62 to 2.63 Å and 4 Nb at 3.03 to 3.25 Å", "C1 and C2": "4 Mn at 1.98 to 2.01 Å and 2 Nb at 2.17 to 2.20 Å [CMn₄Nb₂ octahedron, angles 83 to 96°]"}, "lowest_mixture_of_other_formulas": [{"formula": "Mn3ZnC", "space_group": "Pm-3m", "share_of_atoms": 0.469, "formation_energy_eV_per_atom": -0.117, "structure_is_from": "the Materials Project"}, {"formula": "Nb6C5", "space_group": "C2/m", "share_of_atoms": 0.306, "formation_energy_eV_per_atom": -0.699, "structure_is_from": "the Materials Project"}, {"formula": "MnZn3", "space_group": "Pm-3m", "share_of_atoms": 0.208, "formation_energy_eV_per_atom": -0.101, "structure_is_from": "the Materials Project"}, {"formula": "C", "share_of_atoms": 0.017}], "energy_above_that_mixture_meV_per_atom": 50}, "notes_on_the_results": {"notes": ["Through its 3 C, Nb shares edges with 1 Nb and 2 Mn, and corners with 1 Nb (Nb–C–Nb 180°) and 8 Mn. Through its 3 C, each Mn shares edges with 1 Nb and 2 Mn, and corners with 4 Nb and 5 Mn (Mn–C–Mn 95 to 180°). That count leaves out Zn.", "The formation energy is relative to bcc Nb, antiferromagnetic δ-Mn (lower in r²SCAN than its usual form), hcp Zn and graphite."]}, "run_times": {"relaxation_and_ground_state": ["The learned potential PET-OMat, first guess at the structure, which DFT may not use (24 atoms): 10 s on 4 vCPUs (AMD EPYC).", "r²SCAN single point (24 atoms, 36 k-points, spin-polarised): 62 s on 4 vCPUs (Intel Xeon).", "r²SCAN single point, 62 runs: from 7 s (24 atoms, 120 k-points, light settings) to 1.8 min (24 atoms, 120 k-points, spin-polarised, light settings) on 16 vCPUs, summing to 54 min.", "r²SCAN relaxation, 7 runs: from 40 s (24 atoms, 144 k-points, 7 steps) to 3.4 min (24 atoms, 180 k-points, spin-polarised, 7 steps) on 16 vCPUs, summing to 13 min.", "r²SCAN single point with band energies (24 atoms, 300 k-points, bands at 431 k-points, spin-polarised): 2.1 min on 16 vCPUs (Intel Xeon).", "Together these used 19 vCPU-hours."]}}